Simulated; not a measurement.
{"formula": "Sc4GaSnN2", "space_group": "P-6m2", "property": "optical response and colour of a metal", "method": {"name": "r²SCAN", "program": "dft", "known_error": "In our tests on 21 metals, its reflectance near 633 nm missed the measured one by 4 percentage points in the median, but by 19 to 28 in copper, TiN and AuAl₂, and in an earlier test by 38 in VN."}, "notes": ["The spectrum is that of independent particles, without local fields or spin–orbit coupling. The free electrons' damping isn't calculated, but taken as 0.1 eV. The transitions between bands are smeared by 0.1 eV, and their lifetimes, which would smooth peaks and dips, are left out.", "A reflectance is a flat surface's at normal incidence, and the colour is that of its mirror reflection in daylight. They and ε are means over polarisations. The film is free-standing and has that mean ε, and the sunlight is AM1.5G. The sphere is far smaller than the wavelength, and a value for a range is a mean over photon energy.", "The lowest plasmon is taken as the first energy at which ε₁ rises through zero with an ε₂ under 2, or under 5 if that zero is sharp. The strongest peak of energy loss can lie far higher. Over 8 eV ε₁ often grazes zero, so the plasmon can be many eV wide, and another zero could have counted. Its energy hasn't been tested against measurement."], "values": {"unscreened_plasma_energy_of_free_electrons_eV": 3.9, "least_unscreened_plasma_energy_over_polarisations_eV": 1.68, "polarisation_of_plasmon_and_onset": "across c", "lowest_plasmon_eV": 13.4, "interband_onset_eV": null, "reflectance_percent": {"450 nm": 43, "550 nm": 51, "633 nm": 54, "650 nm": 54}, "permittivity_at_633_nm": {"ε1": -1.1, "ε2": 14}, "interband_ε2": {"0.5 eV": 35, "0.75 eV": 27, "1 eV": 27, "1.25 eV": 31, "1.5 eV": 18, "2 eV": 14, "3 eV": 10, "5 eV": 8.9}, "plasmonic_quality_−ε1/ε2_at_633_nm": 0.08, "colour_CIELAB": {"L*": 77, "a*": 0, "b*": 7, "C*": 7}, "sunlight_absorbed_by_an_opaque_piece_percent": 46, "daylight_through_a_10_nm_film_percent": 35, "width_of_hyperbolic_range_eV": 0.0, "absorption_of_a_small_sphere_in_water_um2_per_um3": {"400 to 700 nm": 20, "700 to 1350 nm": 5.0}, "mean_interband_ε2_from_800_to_2500_nm": 28}, "structure": {"cell": {"a": 3.26, "c": 14.197}, "sites": [["Sc", "2g", 0, 0, 0.3285], ["Sc", "2h", "1/3", "2/3", 0.1587], ["Ga", "1a", 0, 0, 0], ["Sn", "1d", "1/3", "2/3", 0.5], ["N", "2i", "2/3", "1/3", 0.246]], "relaxed_in": "r²SCAN", "starting_structure": "a calculated one from the Open Quantum Materials Database"}, "ground_state": {"method": "r²SCAN", "program": "dft", "energy_above_hull_meV_per_atom": 72, "magnetic_order": "none"}, "notes_on_the_results": {"notes": ["The free electrons' plasma energy is 3.90 eV (4.6 across c and 1.7 along c). The plasmon is given for light polarised across c, where the crystal conducts best. That polarisation's ε₁ first rises through zero at 0.91 eV, but with an ε₂ of 31 that is too damped to count as a plasmon. The lowest zero that is sharp, or has little loss, is the plasmon at 13.40 eV.", "Up to 8 eV, the mean ε₂ of the transitions between bands has local peaks of 39 at 0.6 eV and 35 at 1.2 eV. For light polarised across c, the ε₂ of the transitions between bands is already over 1 at 0.3 eV, the lowest energy that is looked at, so no onset is given. A clear window, in which it stays under 1 just above the plasmon, is looked for only where the plasmon lies under 5 eV.", "At 633 nm, by axis, ε is −6.9 + 15i across c and 11 + 13i along c. Depending on the polarisation, it reflects 60% across c and 42% along c, a contrast of 18 points.", "The absorption of a small sphere of it in water has no strong, clear peak between 0.5 and 5 eV, but rises to 51 μm² per μm³ by 5 eV. The sphere's plasmon needs ε₁ near −3.5 and a small ε₂.", "From 1.12 eV to 3.38 eV, ε₁ is negative for one polarisation and positive for another, and that is the widest of several such stretches. But to count as hyperbolic it has to be larger in size than ε₂ in both, and no such range is 0.05 eV wide. Within that stretch it comes nearest at 1.48 eV, where ε is −16 + 23i across c and 9.2 + 10i along c."]}, "run_times": {"this_property": ["r²SCAN single point with independent-particle optics (8 atoms, 507 k-points, 102 bands, k·p interpolation between the k-points): 55 s on 4 vCPUs (AMD EPYC)."]}}